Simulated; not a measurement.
{"formula": "AgAs", "space_group": "P2_12_12_1", "property": "electric field gradients and quadrupole couplings", "method": {"name": "r²SCAN", "program": "dft", "known_error": "In our tests on 74 crystals, 83 quadrupole couplings of various elements lay typically 10% from the measured ones, and within 25% four times in five, though small ones can be far off."}, "notes": ["The gradients are for atoms at rest. Vzz is the tensor's principal value of largest size. A coupling is the size of eQVzz/h, for the isotope's tabulated quadrupole moment Q (Stone, IAEA, INDC(NDS)-0833, 2021). A site's number counts its element's sites in the structure's order."], "caution": "Some of these results are doubtful; see the notes after them.", "structure": {"cell": {"a": 4.69, "b": 7.582, "c": 9.218}, "sites": [["Ag", "4a", 0.1532, 0.0325, 0.3093], ["Ag", "4a", 0.1487, 0.8138, 0.0755], ["As", "4a", 0.0078, 0.2599, 0.8288], ["As", "4a", 0.2445, 0.5497, 0.5079]], "relaxed_in": "r²SCAN", "starting_structure": "a calculated one from the Alexandria database"}, "values": {"sites": {"Ag1": {"Vzz_1e21_V_per_m2": 9.88, "asymmetry": 0.66}, "Ag2": {"Vzz_1e21_V_per_m2": -3.74, "asymmetry": 0.31}, "As1": {"Vzz_1e21_V_per_m2": -19.5, "asymmetry": 0.61, "Vzz_axis": "at 90° to its shortest bond (to As)", "isotope": "75As", "quadrupole_coupling_size_MHz": 146, "highest_NQR_line_MHz": 77.6}, "As2": {"Vzz_1e21_V_per_m2": -16.5, "asymmetry": 0.52, "Vzz_axis": "at 90° to its shortest bond (to As)", "isotope": "75As", "quadrupole_coupling_size_MHz": 124, "highest_NQR_line_MHz": 64.8}}}, "ground_state": {"method": "r²SCAN", "program": "dft", "energy_above_hull_meV_per_atom": 89, "magnetic_order": "none"}, "notes_on_the_results": {"notes": ["By Löwdin's projections, As1's p orbital along the axis of Vzz holds 1.47 electrons, and the two across it 1.04 each on average; As2's p orbital along the axis of Vzz holds 1.45 electrons, and the two across it 1.08 each on average. These counts move charge from anions to cations, so they compare only between sites with like neighbours, and to about 0.03 electron. In our tests such counts followed large changes of a gradient, but not always those of about 10%.", "At Ag1 and Ag2, a coarser mesh of k-points may change the gradient by up to a quarter, or by 0.04 × 10²¹ V/m² where it is small."]}, "run_times": {"this_property": ["r²SCAN single point with electric field gradients, 2 runs (16 atoms): 44 s (280 k-points) and 67 s (540 k-points) on 16 vCPUs (Intel Xeon).", "r²SCAN single point (16 atoms, 280 k-points): 69 s on 16 vCPUs (Intel Xeon).", "Together these used 48 vCPU-minutes."]}}